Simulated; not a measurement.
{"material": "P-62m Pd₂Si(0001) on P6₃/mmc Ti₂GaC(0001)", "family": "joints between two conductors", "design": {"substrate": "Ti2GaC", "film": "Pd2Si", "fit": 1}, "method": "One abrupt interface between two stoichiometric slabs in vacuum, at 0 K, with the film strained to the substrate. Indices are on the axes of each space group's standard setting. Each crystal was relaxed beforehand in r²SCAN+rVV10 in VASP. The learned potential PET-MAD ranked its faces and endings, and with D3 chose the arrangement, and but for magnetic metals and some other magnets set the film's thinning and inner displacements and each slab's far face, which DFT holds as they are. r²SCAN+rVV10 in our DFT code (PAW, 480 eV, dipole correction) relaxed up to 6 Å on each side of the interface, and the same atoms of each slab alone, for up to three pairs of endings. The values are those of the pair with the highest work of separation less the cost of its two cuts, which is the potential's less what the bare slabs gain in DFT.", "check_against_measurements": {"summary": "The works were compared with published values for 30 pairs. The 6 pairs of solid elements, whose values rest on estimated surface energies, were 0.27 J/m² off (root mean square), but the 24 of a metal on a carbide, nitride or boride, mostly measured as liquid drops and then raised by 28% (the median by which the solid metals' calculated surface energies exceed their liquids' measured surface tensions), were 1.3 J/m² too high on average, and their differences hardly beat predicting none (1.15 against 1.26 J/m²). The work functions of 41 faces, nearly all of elements, were 0.31 eV off, and 0.11 eV too low on average. Works between other compounds, and the distance, are unchecked. About a fifth of the library was added after this comparison: most of its magnets, ordered alloys and semimetals, every crystal of over 24 atoms, and those with Pr, Nd or a noble gas.", "properties": {"work of separation": {"bar": "missed, with an error in a change of 1.18 J/m², against a bar of 0.45 and 1.44 for predicting no change", "least_change_taken_as_resolved": "1.45 J/m²"}, "contact potential": {"bar": "missed, with an error in a change of 0.41 eV, against a bar of 0.30 and 0.82 for predicting no change", "least_change_taken_as_resolved": "0.45 eV"}}}, "warnings": ["Nothing tests how far the two crystals would react in time, or whether this interface could be grown. Other faces, endings or oxygen contents can give very different values."], "substrate": {"formula": "Ti2GaC", "space_group": "P6_3/mmc", "lattice_lengths_A": [3.064, 3.064, 13.316], "face": "(0001)", "cells_in_the_ending": 1, "outer_planes_before_relaxing": "Ti, C at 1.1 Å, Ti at 2.3 Å", "on_the_relaxed_bare_face": "each element's outermost atom lies at a depth of 0.0 Å for Ti, 1.1 Å for C and 4.5 Å for Ga", "bare_work_function_eV": 4.83}, "film": {"formula": "Pd2Si", "space_group": "P-62m", "lattice_lengths_A": [6.466, 6.466, 3.492], "face": "(0001)", "cells_in_the_ending": 1, "outer_planes_before_relaxing": "Pd₃Si₂, Pd₃Si at 1.7 Å", "on_the_relaxed_bare_face": "each element's outermost atom lies at a depth of 0.0 Å for Pd and 0.3 Å for Si", "note": "The lattice lengths are the unstrained crystal's, and the bare levels the strained film's.", "bare_work_function_eV": 4.56}, "fit": "3 cells of Pd₂Si(0001) on 13 of Ti₂GaC(0001), with [01-10] along [7-5-20], in 105.7 Å² and 212 atoms; the film is strained by −1.3% and −1.3% in the plane and +2.5% along its normal", "values": {"work_of_separation_J_per_m2": 4.25, "shortest_distance_across_A": 2.5, "contact_potential_eV": -0.27}, "standard_errors": {"work_of_separation_J_per_m2": 0.07, "contact_potential_eV": 0.06, "shortest_distance_across_A": 0.01}, "definitions": {"work_of_separation_J_per_m2": "The energy to part the interface into two relaxed slabs, with the film still strained.", "shortest_distance_across_A": "The shortest distance between an atom of the substrate and one of the film.", "contact_potential_eV": "The film's work function less the substrate's, on the bare faces that join.", "standard_errors": "Rough allowances for tied endings, a field in a slab, charge in r²SCAN's bands or a semimetal's gap on the k-mesh. They aren't statistical, and leave out the method's own error."}, "search": ["the learned potential PET-MAD, with D3's dispersion, relaxed 64 placings of 4 pairs of endings, and has a work of separation of 4.60 J/m² for this one", "Ti₂GaC ends, before relaxing and in one cell of its face, in Ti, C at 1.1 Å, Ti at 2.3 Å", "Pd₂Si ends, before relaxing and in one cell of its face, in Pd₃Si₂, Pd₃Si at 1.7 Å"], "other_endings": ["in the same DFT with Pd₂Si ending in Pd₃Si, Pd₃Si₂ at 1.7 Å, which ranks 0.15 J/m² behind: contact potential −0.15 eV and work of separation 4.10 J/m², with a bare work function of 4.68 eV for Pd₂Si and Si–Ti nearest across (its joined cell's furthest atom, of Si, moved 1.62 Å; less sure, for a rearranged joined cell)", "in the same DFT with Ti₂GaC ending in Ga, Ti at 2.2 Å and Pd₂Si ending in Pd₃Si, Pd₃Si₂ at 1.7 Å, which ranks 1.32 J/m² behind: contact potential +0.13 eV and work of separation 2.93 J/m², with a bare work function of 4.55 eV for Ti₂GaC, a bare work function of 4.68 eV for Pd₂Si and Pd–Ga nearest across (its joined cell's furthest atom, of Si, moved 1.61 Å; less sure, for a rearranged joined cell)", "another pair of endings ties with the first, in this ranking or in the potential's alone, so its values could have come first"], "bonding": "shortest distance across 2.50 Å (Pd–Ti, the film's atom first); contacts within 1.17 times their covalent radii and 0.7 Å of both atoms' shortest: Pd–Ti 18.0 per nm² at 2.50–3.21 Å, Si–Ti 12.3 per nm² at 2.61–2.92 Å", "structure": {"cell_A": [[-3.064, 10.615, 0.0], [-7.661, -7.961, 0.0], [0.0, 0.0, 40.32]], "symbols": "Ga Ti C Ti Ga Ti C Ti Ga Ti C Ti Ga Ti C Ti Ga Ti C Ti Ga Ti C Ti Ga Ti C Ti Ga Ti C Ti Ga Ti C Ti Ga Ti C Ti Ga Ti C Ti Ga Ti C Ti Ga Ti C Ti Ga Ti C Ti Ga Ti C Ti Ga Ti C Ti Ga Ti C Ti Ga Ti C Ti Ga Ti C Ti Ga Ti C Ti Ga Ti C Ti Ga Ti C Ti Ga Ti C Ti Ga Ti C Ti Ga Ti C Ti Ga Ti C Ti Pd Pd Pd Si Pd Pd Pd Si Si Pd Pd Pd Si Pd Pd Pd Si Si Pd Pd Pd Si Pd Pd Pd Si Si Pd Pd Pd Si Pd Pd Pd Si Si Pd Pd Pd Si Pd Pd Pd Si Si Pd Pd Pd Si Pd Pd Pd Si Si Pd Pd Pd Si Pd Pd Pd Si Si Pd Pd Pd Si Pd Pd Pd Si Si Pd Pd Pd Si Pd Pd Pd Si Si Pd Pd Pd Si Pd Pd Pd Si Si Pd Pd Pd Si Pd Pd Pd Si Si Pd Pd Pd Si Pd Pd Pd Si Si", "substrate_atoms": 104, "positions_from_the_learned_potential_A": [[-6.13, -3.54, 7.28], [-4.6, -4.42, 9.4], [-6.13, -5.31, 10.56], [-6.13, -3.54, 11.7], [-4.6, -4.42, 13.86], [-6.11, -3.56, 16.03], [-6.11, -5.33, 17.21], [-4.54, -4.41, 18.29], [-7.66, -0.89, 7.28], [-6.13, -1.77, 9.4], [-7.66, -2.65, 10.56], [-7.66, -0.88, 11.7], [-6.13, -1.77, 13.86], [-7.65, -0.9, 16.0], [-7.61, -2.67, 17.16], [-6.05, -1.75, 18.27], [-9.19, 1.77, 7.28], [-7.66, 0.88, 9.4], [-9.2, -0.0, 10.56], [-9.2, 1.77, 11.7], [-7.66, 0.88, 13.86], [-9.22, 1.76, 16.03], [-9.21, -0.04, 17.14], [-7.68, 0.81, 18.27], [-4.6, -0.89, 7.28], [-3.07, -1.77, 9.4], [-4.6, -2.65, 10.56], [-4.6, -0.88, 11.7], [-3.06, -1.77, 13.86], [-4.59, -0.86, 16.01], [-4.56, -2.65, 17.14], [-3.05, -1.72, 18.27], [-6.13, 1.77, 7.28], [-4.6, 0.88, 9.4], [-6.13, -0.0, 10.56], [-6.13, 1.77, 11.7], [-4.6, 0.88, 13.86], [-6.15, 1.77, 16.0], [-6.13, 0.0, 17.11], [-4.65, 0.94, 18.27], [-7.66, 4.42, 7.28], [-6.13, 3.54, 9.4], [-7.66, 2.65, 10.56], [-7.66, 4.42, 11.7], [-6.13, 3.54, 13.86], [-7.68, 4.41, 16.04], [-7.7, 2.62, 17.16], [-6.18, 3.53, 18.27], [-3.06, 1.77, 7.28], [-1.53, 0.88, 9.4], [-3.07, -0.0, 10.56], [-3.07, 1.77, 11.7], [-1.53, 0.88, 13.86], [-3.05, 1.8, 16.03], [-3.07, 0.05, 17.16], [-1.59, 0.95, 18.39], [-4.6, 4.42, 7.28], [-3.07, 3.54, 9.4], [-4.6, 2.65, 10.56], [-4.6, 4.42, 11.7], [-3.06, 3.54, 13.86], [-4.6, 4.44, 16.01], [-4.62, 2.69, 17.14], [-3.1, 3.58, 18.29], [-6.13, 7.08, 7.28], [-4.6, 6.19, 9.4], [-6.13, 5.31, 10.56], [-6.13, 7.08, 11.7], [-4.6, 6.19, 13.86], [-6.12, 7.07, 16.01], [-6.12, 5.3, 17.17], [-4.6, 6.19, 18.32], [-7.66, -6.19, 7.28], [-9.2, 3.54, 9.4], [-0.0, -0.0, 10.56], [-7.66, -6.19, 11.7], [-9.19, 3.54, 13.86], [-7.66, -6.19, 16.08], [-0.03, -0.01, 17.21], [-9.22, 3.46, 18.38], [-1.53, 4.42, 7.28], [-7.66, -4.42, 9.4], [-1.53, 2.65, 10.56], [-1.53, 4.42, 11.7], [-7.66, -4.42, 13.86], [-1.51, 4.41, 16.04], [-1.52, 2.68, 17.21], [-7.58, -4.41, 18.38], [-3.06, 7.08, 7.28], [-9.2, -1.77, 9.4], [-3.07, 5.31, 10.56], [-3.07, 7.08, 11.7], [-9.19, -1.77, 13.86], [-3.07, 7.07, 16.01], [-3.06, 5.32, 17.17], [-9.15, -1.81, 18.27], [-1.53, -0.89, 7.28], [-3.07, 8.85, 9.4], [-4.6, 7.96, 10.56], [-1.53, -0.88, 11.7], [-3.06, 8.85, 13.86], [-1.53, -0.86, 16.04], [-4.61, 7.96, 17.17], [-3.08, 8.79, 18.29], [-8.08, -0.3, 32.91], [-6.92, -4.37, 32.91], [-4.9, -1.57, 32.91], [-8.68, -2.67, 33.04], [-2.96, -2.54, 31.21], [-8.36, 4.7, 31.21], [-7.05, -2.2, 31.21], [-6.12, -0.01, 31.4], [-5.1, -3.55, 31.42], [-8.07, -0.21, 29.45], [-6.86, -4.43, 29.45], [-4.98, -1.6, 29.45], [-8.67, -2.67, 29.46], [-2.95, -2.52, 27.7], [-8.35, 4.68, 27.69], [-7.07, -2.21, 27.69], [-6.12, -0.02, 27.7], [-5.1, -3.55, 27.69], [-8.06, -0.22, 25.91], [-6.86, -4.43, 25.91], [-4.98, -1.59, 25.91], [-8.68, -2.67, 25.91], [-2.96, -2.53, 24.14], [-8.37, 4.68, 24.15], [-7.1, -2.19, 24.11], [-6.12, -0.02, 24.13], [-5.13, -3.55, 24.19], [-8.08, -0.15, 22.34], [-6.89, -4.41, 22.32], [-5.03, -1.65, 22.34], [-8.74, -2.66, 22.33], [-3.0, -2.7, 20.59], [-8.29, 4.75, 20.54], [-7.3, -2.11, 20.52], [-6.13, -0.01, 20.58], [-5.32, -3.44, 20.6], [-6.55, 5.9, 32.91], [-5.39, 1.82, 32.91], [-3.37, 4.62, 32.91], [-7.14, 3.52, 33.04], [-1.42, 3.66, 31.21], [-3.76, 0.27, 31.21], [-5.52, 3.99, 31.21], [-4.59, 6.18, 31.4], [-3.57, 2.64, 31.42], [-6.54, 5.98, 29.45], [-5.32, 1.76, 29.45], [-3.45, 4.59, 29.45], [-7.14, 3.52, 29.46], [-1.42, 3.67, 27.7], [-3.75, 0.26, 27.69], [-5.54, 3.99, 27.69], [-4.59, 6.18, 27.7], [-3.57, 2.64, 27.69], [-6.53, 5.98, 25.91], [-5.33, 1.76, 25.91], [-3.44, 4.6, 25.91], [-7.14, 3.52, 25.91], [-1.39, 3.65, 24.15], [-3.75, 0.23, 24.11], [-5.52, 3.97, 24.14], [-4.59, 6.17, 24.13], [-3.55, 2.61, 24.19], [-6.64, 5.97, 22.45], [-5.26, 1.74, 22.34], [-3.38, 4.5, 22.45], [-7.09, 3.58, 22.33], [-1.5, 3.68, 20.54], [-3.72, 0.01, 20.52], [-5.35, 4.02, 20.59], [-4.59, 6.17, 21.07], [-3.55, 2.38, 20.59], [-1.95, 1.47, 32.91], [-3.85, 8.01, 32.91], [-9.5, 2.85, 32.91], [-2.55, -0.9, 33.04], [-7.55, 1.89, 31.21], [-2.23, 6.47, 31.21], [-0.92, -0.43, 31.21], [-7.65, -6.21, 31.4], [-9.7, 0.87, 31.42], [-1.94, 1.56, 29.45], [-3.79, 7.95, 29.45], [-9.58, 2.82, 29.45], [-2.55, -0.9, 29.46], [-7.54, 1.9, 27.7], [-2.22, 6.45, 27.69], [-0.94, -0.44, 27.69], [-7.65, -6.21, 27.7], [-9.7, 0.87, 27.69], [-1.93, 1.55, 25.91], [-3.8, 7.95, 25.91], [-9.57, 2.83, 25.91], [-2.55, -0.9, 25.91], [-7.52, 1.92, 24.11], [-2.22, 6.47, 24.14], [-0.93, -0.41, 24.15], [-7.65, -6.21, 24.16], [-9.67, 0.9, 24.18], [-1.93, 1.51, 22.32], [-3.75, 8.06, 22.45], [-9.54, 2.86, 22.32], [-2.52, -0.97, 22.33], [-7.36, 2.05, 20.52], [-2.35, 6.59, 20.6], [-0.9, -0.51, 20.54], [-7.65, -6.2, 20.6], [-9.49, 1.0, 20.6]], "relaxed_positions_A": [[-6.13, -3.54, 7.28], [-4.6, -4.42, 9.4], [-6.13, -5.31, 10.56], [-6.13, -3.54, 11.7], [-4.6, -4.42, 13.86], [-6.1, -3.57, 16.05], [-6.1, -5.34, 17.23], [-4.54, -4.42, 18.33], [-7.66, -0.89, 7.28], [-6.13, -1.77, 9.4], [-7.66, -2.65, 10.56], [-7.66, -0.88, 11.7], [-6.13, -1.77, 13.86], [-7.65, -0.91, 16.01], [-7.61, -2.68, 17.17], [-6.04, -1.76, 18.29], [-9.19, 1.77, 7.28], [-7.66, 0.88, 9.4], [-9.2, -0.0, 10.56], [-9.2, 1.77, 11.7], [-7.66, 0.88, 13.86], [-9.23, 1.76, 16.05], [-9.21, -0.04, 17.15], [-7.69, 0.8, 18.29], [-4.6, -0.89, 7.28], [-3.07, -1.77, 9.4], [-4.6, -2.65, 10.56], [-4.6, -0.88, 11.7], [-3.06, -1.77, 13.86], [-4.58, -0.86, 16.01], [-4.55, -2.65, 17.15], [-3.05, -1.71, 18.29], [-6.13, 1.77, 7.28], [-4.6, 0.88, 9.4], [-6.13, -0.0, 10.56], [-6.13, 1.77, 11.7], [-4.6, 0.88, 13.86], [-6.15, 1.77, 16.01], [-6.13, -0.0, 17.13], [-4.66, 0.95, 18.29], [-7.66, 4.42, 7.28], [-6.13, 3.54, 9.4], [-7.66, 2.65, 10.56], [-7.66, 4.42, 11.7], [-6.13, 3.54, 13.86], [-7.69, 4.41, 16.05], [-7.71, 2.62, 17.17], [-6.19, 3.51, 18.3], [-3.06, 1.77, 7.28], [-1.53, 0.88, 9.4], [-3.07, -0.0, 10.56], [-3.07, 1.77, 11.7], [-1.53, 0.88, 13.86], [-3.06, 1.81, 16.05], [-3.08, 0.06, 17.17], [-1.59, 0.95, 18.41], [-4.6, 4.42, 7.28], [-3.07, 3.54, 9.4], [-4.6, 2.65, 10.56], [-4.6, 4.42, 11.7], [-3.06, 3.54, 13.86], [-4.6, 4.43, 16.03], [-4.63, 2.69, 17.15], [-3.1, 3.59, 18.33], [-6.13, 7.08, 7.28], [-4.6, 6.19, 9.4], [-6.13, 5.31, 10.56], [-6.13, 7.08, 11.7], [-4.6, 6.19, 13.86], [-6.12, 7.07, 16.03], [-6.12, 5.3, 17.18], [-4.6, 6.19, 18.33], [-7.66, -6.19, 7.28], [-9.2, 3.54, 9.4], [-0.0, -0.0, 10.56], [-7.66, -6.19, 11.7], [-9.19, 3.54, 13.86], [-7.66, -6.19, 16.11], [-0.04, -0.01, 17.23], [-9.22, 3.46, 18.41], [-1.53, 4.42, 7.28], [-7.66, -4.42, 9.4], [-1.53, 2.65, 10.56], [-1.53, 4.42, 11.7], [-7.66, -4.42, 13.86], [-1.5, 4.41, 16.05], [-1.52, 2.69, 17.23], [-7.58, -4.41, 18.41], [-3.06, 7.08, 7.28], [-9.2, -1.77, 9.4], [-3.07, 5.31, 10.56], [-3.07, 7.08, 11.7], [-9.19, -1.77, 13.86], [-3.07, 7.07, 16.03], [-3.06, 5.31, 17.18], [-9.14, -1.81, 18.3], [-1.53, -0.89, 7.28], [-3.07, 8.85, 9.4], [-4.6, 7.96, 10.56], [-1.53, -0.88, 11.7], [-3.06, 8.85, 13.86], [-1.54, -0.85, 16.05], [-4.61, 7.96, 17.18], [-3.09, 8.79, 18.33], [-8.08, -0.29, 32.96], [-6.92, -4.37, 32.95], [-4.9, -1.57, 32.95], [-8.68, -2.66, 33.09], [-2.96, -2.53, 31.26], [-8.36, 4.7, 31.26], [-7.06, -2.2, 31.26], [-6.13, -0.01, 31.44], [-5.1, -3.55, 31.47], [-8.07, -0.2, 29.49], [-6.86, -4.43, 29.49], [-4.98, -1.6, 29.49], [-8.68, -2.66, 29.5], [-2.95, -2.52, 27.74], [-8.35, 4.69, 27.74], [-7.07, -2.2, 27.74], [-6.13, -0.01, 27.74], [-5.1, -3.55, 27.74], [-8.06, -0.21, 25.95], [-6.86, -4.43, 25.95], [-4.98, -1.59, 25.95], [-8.68, -2.66, 25.95], [-2.97, -2.52, 24.18], [-8.38, 4.68, 24.18], [-7.1, -2.18, 24.17], [-6.12, -0.01, 24.19], [-5.14, -3.55, 24.22], [-8.09, -0.14, 22.36], [-6.87, -4.35, 22.35], [-5.03, -1.64, 22.36], [-8.73, -2.64, 22.37], [-3.02, -2.71, 20.6], [-8.32, 4.76, 20.57], [-7.34, -2.09, 20.51], [-6.12, -0.01, 20.56], [-5.36, -3.42, 20.59], [-6.55, 5.9, 32.96], [-5.39, 1.83, 32.95], [-3.37, 4.63, 32.95], [-7.15, 3.53, 33.09], [-1.43, 3.66, 31.26], [-3.77, 0.28, 31.26], [-5.52, 4.0, 31.26], [-4.59, 6.18, 31.44], [-3.57, 2.64, 31.47], [-6.54, 5.99, 29.49], [-5.33, 1.77, 29.49], [-3.45, 4.59, 29.49], [-7.15, 3.53, 29.5], [-1.42, 3.67, 27.74], [-3.76, 0.27, 27.74], [-5.54, 3.99, 27.74], [-4.59, 6.18, 27.74], [-3.57, 2.64, 27.74], [-6.53, 5.98, 25.95], [-5.33, 1.77, 25.95], [-3.45, 4.6, 25.95], [-7.15, 3.53, 25.95], [-1.4, 3.66, 24.18], [-3.76, 0.24, 24.17], [-5.53, 3.98, 24.18], [-4.59, 6.18, 24.18], [-3.56, 2.62, 24.21], [-6.61, 5.95, 22.48], [-5.27, 1.75, 22.37], [-3.38, 4.56, 22.48], [-7.1, 3.56, 22.36], [-1.5, 3.67, 20.57], [-3.72, -0.01, 20.51], [-5.34, 4.03, 20.6], [-4.6, 6.18, 21.06], [-3.56, 2.37, 20.6], [-1.95, 1.48, 32.96], [-3.86, 8.02, 32.95], [-9.5, 2.86, 32.95], [-2.55, -0.89, 33.09], [-7.56, 1.89, 31.26], [-2.23, 6.47, 31.26], [-0.93, -0.43, 31.26], [-7.66, -6.2, 31.44], [-9.7, 0.88, 31.47], [-1.94, 1.57, 29.49], [-3.79, 7.96, 29.49], [-9.58, 2.82, 29.49], [-2.55, -0.89, 29.5], [-7.55, 1.91, 27.74], [-2.22, 6.46, 27.74], [-0.94, -0.43, 27.74], [-7.66, -6.2, 27.74], [-9.7, 0.87, 27.74], [-1.94, 1.56, 25.95], [-3.8, 7.96, 25.95], [-9.58, 2.83, 25.95], [-2.55, -0.89, 25.95], [-7.52, 1.92, 24.17], [-2.21, 6.48, 24.19], [-0.94, -0.4, 24.18], [-7.66, -6.2, 24.18], [-9.69, 0.9, 24.21], [-2.0, 1.52, 22.36], [-3.79, 8.04, 22.49], [-9.51, 2.8, 22.36], [-2.55, -0.95, 22.36], [-7.32, 2.07, 20.51], [-2.36, 6.61, 20.59], [-0.9, -0.5, 20.57], [-7.66, -6.2, 20.64], [-9.47, 1.03, 20.59]], "largest_force_eV_per_A": 0.02}, "run_times": ["structure search with the learned potential PET-MAD and D3 (212 atoms): 362 s on 16 vCPUs (AMD EPYC).", "r²SCAN+rVV10 relaxation of a slab in our DFT code, 7 runs (104 to 212 atoms): 36 to 1,074 s each on 16 vCPUs (AMD EPYC, Intel Xeon).", "r²SCAN+rVV10 single point of a slab in our DFT code, 3 runs (212 atoms): 324 to 591 s each on 60 vCPUs (AMD EPYC, Intel Xeon).", "r²SCAN+rVV10 single point of a slab in our DFT code, 4 runs (104 to 108 atoms): 43 to 190 s each on 16 vCPUs (AMD EPYC, Intel Xeon)."]}